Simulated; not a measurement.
{"formula": "AlF3", "space_group": "R-3c", "property": "point defect", "of": {"defect": "Ge on Al's site"}, "method": {"name": "r²SCAN supercell at one k-point, searched from several starting structures in PBEsol, relaxed in VASP, given its energies by single points in our DFT code, corrected for its size, and set against HSE06's band edges, with VASP's changes of energy in a larger supercell of 152 atoms", "program": "VASP 6.6.1 for the supercells' structures, with our DFT code for their energies, our DFT code for the band edges and the permittivity, and pydefect 0.10.1 for the correction", "known_error": "Twenty donors' levels were 0.15 eV from measured ones on average, but the seven deeper than 0.1 eV were 0.4 off and the worst 1.4; formation energies were 0.5 eV off for Schottky and Frenkel pairs, nearly all in halides, and a like calculation of neutral oxygen vacancies was 0.8 eV off; those tests had no larger supercell. All those tests but the oxygen vacancies' had VASP's energies for the supercells, and not our DFT code's. The cells weren't relaxed again in our DFT code, which would usually change the energies only slightly. A capture's relaxation and emission peak are more sensitive to that."}, "notes": ["Charges from +1 to −1 were calculated, in a supercell of 64 atoms whose images lie 9.8 Å apart. There, at one mean-value k-point, away from Γ, VASP relaxed nine defect structures with PBEsol, and then, with r²SCAN, the best at each charge that the defect held. A relaxation stops, often at its first step in the second functional, once it is predicted to gain under 4 meV more in the first or 8 meV in the second, and that gain is counted. One that runs out of steps may have up to 50 meV left. The size correction (after Kumagai and Oba) uses a static permittivity of 4.7 to 4.9 by axis.", "The remaining notes are on the crystal's structure and ground state.", "The gap of a halide in r²SCAN is typically 25 to 35% too narrow, by our tests."], "caution": "Some of these results are doubtful; see the notes after them.", "structure": {"cell": {"a": 4.884, "c": 12.482}, "sites": [["Al", "6b", 0, 0, 0], ["F", "18e", 0.4136, 0, 0.25]], "relaxed_in": "r²SCAN", "starting_structure": "a measured one from the Crystallography Open Database"}, "values": {"host_band_gap_eV": 10.51, "stable_charges": [1, -1], "transition_levels": [{"charges": "+1/-1", "above_valence_band_eV": 6.62, "below_conduction_band_eV": 3.89}], "formation_energy_with_fermi_level_at_valence_band_top_eV": {"+1": -4.82, "0": 1.91, "-1": 8.43}, "formation_energy_with_fermi_level_in_mid_gap_eV": 0.44, "growth_for_these_energies": {"favours_the_defect": "most", "chemical_potentials_from_elements_at_0_K_eV": {"Ge": -0.96, "Al": -6.71}, "in_equilibrium_with": ["solid Ge₃F₈ from the Materials Project", "solid GeF₄ from the Materials Project"]}, "capture_of_a_carrier": {"charge_before": -1, "captures": "hole", "zero_phonon_line_eV": 6.52, "relaxation_energy_eV": 2.23, "mean_phonon_energy_meV": 63, "huang_rhys_factor": null, "classical_barrier_to_nonradiative_capture_eV": null, "emission_peak_if_radiative_eV": 4.29, "emission_width_at_300_K_eV": 0.96}}, "ground_state": {"method": "r²SCAN", "program": "our DFT code", "energy_above_hull_meV_per_atom": 0, "magnetic_order": "none"}, "notes_on_the_results": {"notes": ["Aligned by the mean electrostatic potential, HSE06's valence-band top lies 1.17 eV below r²SCAN's, and its conduction-band bottom 0.26 eV above r²SCAN's, whose gap is 9.08 eV with the supercell's settings. Unless it is said below, a deep level stays put while those edges move, so its depth changes by that edge's shift.", "The formation energies and levels are from single points in our DFT code with r²SCAN, at the same k-point, on the structures that VASP relaxed: the perfect cell's and the defect's at charges of +1, 0 and −1. The elements' energies are our DFT code's too, as the chemical potentials are. The structures, the spins, the orbitals that decide which states count, the changes in the larger supercell and the relaxation that follows a capture are VASP's. So are r²SCAN's own gap and band edges above, and the energy by which the perfect crystal traps a carrier, which therefore compares only roughly with the energies here.", "With r²SCAN, VASP also relaxed the states that are stable or nearly so in a larger supercell, of 152 atoms whose images lie 12.5 Å apart, and corrected them likewise. That changed their energies by +0.04 eV at +1, −0.03 eV at 0 and −0.22 eV at −1. The results include those changes, while the structures, the relaxation that follows a capture and any other state's energy are the first cell's. Counting from the valence-band top, the first cell alone gave (+1/−1) at 6.75 eV. A still larger cell might move (+1/−1) by up to as much again, either way.", "The level (+1/−1) takes more than one electron at once (negative U), and there the charge 0 lies 0.10 eV higher.", "At a charge of +1, it has 6 F at 1.80 Å, where Al had 6 F at 1.80 Å. At a charge of −1, it has 6 F at 2.13 Å, where Al had 6 F at 1.80 Å.", "At a charge of −1 the defect can capture a hole from the valence-band top, which frees 6.52 eV. The atoms then move, by 2.5 amu^½ Å in mass-weighted distance, and give 2.23 eV to phonons, so the emission peaks at 4.29 eV. Of that relaxation, 0.67 eV is the correction for the cell's size, mostly for the ions' polarisation beyond it. The motion and its forces are only those within the cell. By the forces that set off that motion, the phonons' mean energy is 63 meV. That makes the band 0.88 eV wide at half its height in the cold, and 0.96 eV at 300 K. The classical barrier to capture and the Huang–Rhys factor are too sensitive to the small forces that were left on the initial structure to be given. Any error in HSE06's gap passes into these energies. This capture is at the level (0/−1), 6.52 eV above the valence-band top and 3.99 eV below the conduction-band bottom. That isn't among the levels above, since the state at a charge of 0 misses being stable by 0.10 eV where it comes nearest. In that state, with one unpaired electron and 50% of the atoms' spin on one Ge, it has 6 F at 1.96 Å, where Al had 6 F at 1.80 Å. Stiff modes rule the phonons' mean energy, so a Huang–Rhys factor made from it would be a lower bound. The hole is taken from its band's edge, though by this method it first traps itself in this crystal, by 1.62 eV, which would lower the zero-phonon line by as much. In our tests in GaN, this method's emission peaks were 0.15 to 0.9 eV too low.", "F₂ is taken as no richer than at 1000 K and 1 bar, and all else is at 0 K. With the Fermi level less than 4.82 eV above the valence-band top, or less than 2.09 eV below the conduction-band bottom, its energy is below zero, so it would form until it had pushed the Fermi level back.", "Only the nearest neighbours are listed, so longer bonds may be left out. HSE06 often makes so wide a gap too narrow, by a few tenths of an eV or, in the widest, by over 2 eV, so levels may lie further from one edge or both than is given, and one just inside the true gap may be missed. The edges' error also passes into the formation energies of charged states, and of those with a shallow or localised carrier."]}, "run_times": {"this_property": ["Our DFT code, r²SCAN single point, 5 runs: from 4 s (8 atoms, 5×5×5 k-mesh) to 24 s (64 atoms, 1 k-point, spin-polarised) on 4 vCPUs, summing to 62 s.", "Our DFT code, HSE06 single point with band energies (8 atoms, 4×4×4 k-mesh, bands at 1 k-point): 8 s on 16 vCPUs (AMD EPYC).", "Our DFT code, r²SCAN single point with band energies (8 atoms, 6×6×6 k-mesh, bands at 4 k-points): 4 s on 4 vCPUs (AMD EPYC).", "Our DFT code, r²SCAN DFPT Γ-point phonons, permittivity and Born charges with their ground state (8 atoms, 5×5×5 k-mesh, 5×5×5 k-mesh for the density and further k-points of its own for the field's response): 8 s on 16 vCPUs (AMD EPYC).", "pydefect, finite-size charge corrections, 11 runs: 2 s each on 4 vCPUs, summing to 22 s.", "Its runs, timed or not, include those on the perfect crystal, and any on an element, but not those behind its hull of competing phases."]}}